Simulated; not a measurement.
{"material": "amorphous SiO₂/largely crystalline HfO₂ with an oxide layer of 75% Be and 25% Sc", "family": "dipole layers between amorphous silica and largely crystalline hafnia", "design": {"dopant": "Sc", "codopant": "Be", "share": 75}, "added_cations_1e14_per_cm2": {"Be": 5.44, "Sc": 1.81}, "method": "Learned potentials made this structure. NEP89 quenched the two films, and PET-MAD relaxed them, and then, with every mass set to 25 u, melted the middle of the stack at 5000 K, held it at 3200 K for 4.5 ps, cooled it to 1400 K in 9 ps and then to 100 K, and relaxed it. r²SCAN at 500 eV (PAW, Γ point, dipole correction) then relaxed it for up to 12 steps, towards 0.12 eV/Å. Atoms tagged 0 stayed where the potentials put them, and those tagged 2 moved as one body. The undoped stacks' and crystalline oxides' values were calculated beforehand in the DFT code, with the same PAW files. A threshold shift is the vacuum step of a blank, which is the same stack with a layer of HfO₂, less this stack's.", "check_against_measurements": "This method missed its check: for six elements, differences between mean shifts were 0.32 V off, where 0.25 was allowed and predicting no change gives 0.44. That supports a large change's direction, and not its size. The other quantities are unchecked. No measured shift was compared for Be. Measured with Sc alone, in other stacks: −0.05 V for a whole film of its oxide, with fixed charge taken out (Adachi et al., ECS Transactions 11(4), 157, 2007).", "limits": "There is no silicon channel, gate metal or fixed charge, and the layer was put at the interface by hand. The potentials have no explicit long-range electrostatics. PET-MAD's energies favour large dipoles more than r²SCAN's do, so it probably exaggerates differences between layers. The slab's free faces can set its gap. The melt's height is fixed by an assumed volume for each oxide, which the added thickness mostly repeats.", "note": "This is one small glass. Its step scatters from glass to glass by 0.6 to 1.2 V, depending on the layer, so only the mean of many is a prediction. A state's shares are as the DFT code divides it among the atoms, and another division would give other shares.", "zero_of_the_shifts": "The blank only adds HfO₂ to HfO₂, which should shift nothing, yet its vacuum step lies 0.26 ± 0.05 V from that of the stack with no layer, for an unknown cause. So the zero of these shifts is unsure by about that much, and those from the blank were mostly more negative than the measured ones.", "threshold_shift_of_all_cells_V": {"mean": 0.051, "standard_error": 0.065, "cells": 128, "mean_from_the_stack_with_no_layer": 0.316}, "r2SCAN": {"vacuum_step_hafnia_less_silica_eV": -1.791, "slab_gap_eV": 4.35, "highest_filled_state_shares": {"O": 0.95, "Si": 0.0, "Hf": 0.03, "Sc": 0.01, "Be": 0.01}, "lowest_empty_state_shares": {"O": 0.4, "Si": 0.0, "Hf": 0.6, "Sc": 0.0, "Be": 0.0}, "threshold_shift_V": 0.0, "largest_force_left_eV_per_angstrom": 0.112, "dopants": {"Be": {"effective_coordination_number": 3.03, "oxygen_bond_angstrom": 1.567, "share_of_its_oxygens_on_Si": 0.44, "share_of_its_oxygens_on_Hf": 0.56}, "Sc": {"effective_coordination_number": 4.49, "oxygen_bond_angstrom": 2.055, "share_of_its_oxygens_on_Si": 0.22, "share_of_its_oxygens_on_Hf": 0.67}}, "Si_O_Si_bridges": 43, "oxygens_on_one_Si": 10, "O_O_bonds": 0}, "structure_from_the_learned_potentials": {"cell_angstrom": [10.5, 10.5, 28.0], "elements": "O O Si O Si O Si O O O O Si O Si O O Si O O O O O O Si O O O O Si O O O Si Si Si O O Si O O Si O Si O O Si Si O O Si O Si Si O Si Si O O O O O O O O O O O Si O O Si Si Hf O O Hf O Hf Hf O O O O O O Hf O Hf O O O O O Hf Hf O Hf Hf O O Hf Hf O O Hf Hf Hf O O Hf O Hf O O O O O O Hf Hf O O O Hf O Hf O O O O O O O O O O O O Hf O O O Hf Hf Sc Sc Be O O O O O Be O Be O O Be Be Be O", "tags": "11100011000100101010111111001111011110100100110001010000101110011011010122222211221222221121222212211121121121211122221212121121112111112112112111111111111111111", "positions_angstrom": [[7.945, 3.56, 10.684], [3.398, 5.802, 9.834], [0.515, 7.008, 11.256], [10.055, 2.446, 9.075], [4.059, 4.326, 6.125], [10.076, 6.903, 7.917], [9.877, 5.092, 14.497], [8.71, 2.064, 12.548], [9.13, 8.247, 6.039], [6.52, 6.773, 7.88], [8.006, 0.011, 5.971], [3.191, 6.233, 11.371], [5.602, 4.932, 6.06], [1.937, 6.441, 5.818], [1.148, 7.483, 9.843], [5.473, 0.71, 6.708], [5.856, 9.984, 12.952], [7.048, 4.171, 8.112], [7.658, 7.298, 12.547], [9.766, 10.467, 7.824], [8.988, 0.493, 10.425], [5.349, 7.949, 9.659], [3.381, 7.833, 11.408], [3.053, 0.824, 9.593], [5.143, 3.875, 9.755], [9.59, 6.256, 11.05], [3.003, 5.303, 5.28], [2.064, 6.485, 7.443], [8.743, 0.529, 12.056], [0.168, 6.55, 14.486], [3.952, 1.5, 10.826], [9.379, 4.448, 13.098], [3.913, 1.186, 6.552], [8.048, 6.809, 11.103], [6.767, 4.3, 9.756], [4.155, 5.428, 12.328], [1.636, 5.981, 11.856], [9.46, 9.825, 6.334], [6.964, 5.771, 10.434], [7.665, 1.368, 8.165], [1.809, 9.397, 6.075], [8.015, 7.999, 9.97], [6.841, 5.403, 7.057], [6.835, 9.361, 8.084], [7.364, 10.35, 12.549], [0.909, 2.643, 9.974], [6.793, 7.977, 8.939], [0.389, 10.054, 5.55], [3.007, 0.001, 5.842], [4.322, 8.775, 10.529], [3.948, 2.685, 5.833], [3.634, 4.351, 9.206], [1.074, 7.456, 8.278], [0.328, 6.162, 5.512], [9.141, 1.09, 8.84], [9.542, 6.713, 6.39], [2.4, 0.62, 12.772], [3.537, 4.511, 7.606], [3.425, 9.759, 9.619], [5.167, 9.612, 11.576], [2.26, 3.502, 9.605], [3.166, 1.264, 7.997], [1.465, 8.93, 7.638], [0.192, 3.296, 11.273], [6.013, 8.778, 14.055], [2.218, 7.992, 5.313], [2.665, 4.797, 14.413], [9.157, 3.433, 11.836], [8.254, 5.712, 6.277], [1.518, 1.129, 10.048], [6.946, 0.243, 7.214], [3.755, 1.434, 12.46], [9.767, 8.842, 22.283], [2.763, 2.345, 20.714], [8.012, 4.749, 22.71], [8.015, 0.934, 21.195], [9.761, 2.347, 20.711], [4.514, 0.934, 21.198], [6.194, 7.858, 18.504], [8.024, 1.547, 19.064], [2.763, 7.592, 20.698], [1.015, 9.986, 22.715], [9.717, 6.783, 16.988], [8.018, 9.991, 22.716], [9.765, 5.065, 20.895], [6.266, 8.843, 22.287], [6.264, 10.319, 20.906], [1.016, 6.18, 21.178], [2.629, 4.071, 17.032], [4.429, 6.803, 15.469], [4.512, 9.99, 22.721], [2.786, 1.401, 16.837], [9.77, 7.593, 20.695], [2.765, 3.598, 22.296], [6.264, 3.601, 22.291], [8.013, 2.305, 22.667], [2.855, 2.641, 18.585], [9.763, 3.599, 22.293], [9.766, 10.319, 20.899], [6.244, 6.243, 17.216], [6.2, 2.37, 18.598], [8.02, 5.318, 17.158], [4.516, 2.303, 22.671], [9.438, 4.218, 18.027], [9.543, 7.906, 18.669], [1.015, 0.934, 21.193], [9.886, 2.336, 18.594], [0.706, 9.007, 18.354], [1.015, 7.544, 22.654], [0.821, 5.078, 17.481], [1.015, 4.743, 22.711], [1.337, 9.586, 13.34], [4.847, 3.784, 15.672], [7.89, 8.928, 18.481], [6.265, 5.066, 20.89], [8.018, 7.55, 22.649], [6.26, 2.345, 20.711], [2.767, 5.063, 20.897], [2.642, 7.852, 18.538], [8.015, 6.183, 21.176], [2.339, 6.539, 16.927], [4.516, 4.747, 22.712], [8.017, 6.384, 19.036], [2.764, 8.841, 22.286], [1.153, 1.12, 19.018], [1.089, 0.051, 17.078], [1.01, 2.3, 22.668], [4.258, 6.484, 18.825], [5.652, 8.884, 16.664], [1.113, 3.634, 18.878], [6.267, 7.596, 20.697], [2.813, 9.295, 17.027], [4.646, 3.723, 18.545], [5.708, 1.448, 16.794], [10.081, 1.312, 16.943], [3.565, 2.865, 13.185], [4.518, 7.549, 22.649], [0.98, 6.476, 19.067], [4.33, 5.425, 16.975], [2.765, 10.317, 20.902], [9.769, 10.354, 13.144], [4.494, 1.163, 19.048], [4.515, 6.182, 21.176], [4.47, 10.349, 17.381], [3.027, 3.074, 15.269], [2.397, 6.75, 14.823], [3.524, 4.414, 13.195], [8.64, 8.433, 14.838], [4.979, 0.787, 13.389], [8.462, 5.658, 15.194], [4.506, 9.018, 18.929], [0.45, 8.338, 12.117], [7.521, 8.117, 13.788], [2.699, 8.478, 14.079], [5.271, 8.097, 15.345], [0.19, 4.249, 15.619], [0.446, 9.784, 15.245], [9.526, 9.649, 14.556], [9.422, 7.166, 15.375], [5.946, 2.864, 16.154], [7.025, 3.536, 17.089]]}, "structure_after_r2SCAN": {"cell_angstrom": [10.5, 10.5, 28.0], "elements": "O O Si O Si O Si O O O O Si O Si O O Si O O O O O O Si O O O O Si O O O Si Si Si O O Si O O Si O Si O O Si Si O O Si O Si Si O Si Si O O O O O O O O O O O Si O O Si Si Hf O O Hf O Hf Hf O O O O O O Hf O Hf O O O O O Hf Hf O Hf Hf O O Hf Hf O O Hf Hf Hf O O Hf O Hf O O O O O O Hf Hf O O O Hf O Hf O O O O O O O O O O O O Hf O O O Hf Hf Sc Sc Be O O O O O Be O Be O O Be Be Be O", "tags": "11100011000100101010111111001111011110100100110001010000101110011011010122222211221222221121222212211121121121211122221212121121112111112112112111111111111111111", "positions_angstrom": [[7.895, 3.448, 10.588], [3.387, 5.757, 9.856], [0.496, 6.973, 11.239], [10.055, 2.446, 9.075], [4.059, 4.326, 6.125], [10.076, 6.903, 7.917], [9.593, 5.014, 14.379], [8.547, 1.989, 12.514], [9.13, 8.247, 6.039], [6.52, 6.773, 7.88], [8.006, 0.011, 5.971], [3.193, 6.2, 11.389], [5.602, 4.932, 6.06], [1.937, 6.441, 5.818], [1.152, 7.46, 9.844], [5.473, 0.71, 6.708], [5.719, 9.981, 12.893], [7.048, 4.171, 8.112], [7.555, 7.23, 12.504], [9.766, 10.467, 7.824], [8.931, 0.461, 10.39], [5.352, 7.944, 9.668], [3.38, 7.8, 11.405], [3.013, 0.784, 9.567], [5.113, 3.82, 9.737], [9.575, 6.224, 11.035], [3.003, 5.303, 5.28], [2.064, 6.485, 7.443], [8.612, 0.466, 11.997], [-0.134, 6.478, 14.402], [3.878, 1.487, 10.801], [9.149, 4.412, 12.958], [3.913, 1.186, 6.552], [8.022, 6.749, 11.084], [6.727, 4.248, 9.729], [4.148, 5.418, 12.371], [1.627, 5.975, 11.874], [9.46, 9.825, 6.334], [6.952, 5.699, 10.424], [7.665, 1.368, 8.165], [1.809, 9.397, 6.075], [8.009, 7.957, 9.97], [6.841, 5.403, 7.057], [6.835, 9.361, 8.084], [7.255, 10.247, 12.507], [0.888, 2.603, 9.996], [6.793, 7.977, 8.939], [0.389, 10.054, 5.55], [3.007, 0.001, 5.842], [4.272, 8.751, 10.486], [3.948, 2.685, 5.833], [3.607, 4.314, 9.204], [1.074, 7.456, 8.278], [0.328, 6.162, 5.512], [9.141, 1.09, 8.84], [9.542, 6.713, 6.39], [2.317, 0.662, 12.794], [3.537, 4.511, 7.606], [3.356, 9.712, 9.571], [5.042, 9.691, 11.498], [2.215, 3.487, 9.614], [3.166, 1.264, 7.997], [1.465, 8.93, 7.638], [0.129, 3.16, 11.324], [5.781, 8.715, 13.935], [2.218, 7.992, 5.313], [2.398, 4.808, 14.296], [9.048, 3.322, 11.768], [8.254, 5.712, 6.277], [1.475, 1.079, 10.024], [6.946, 0.243, 7.214], [3.673, 1.461, 12.432], [9.309, 8.792, 22.124], [2.305, 2.295, 20.555], [7.554, 4.699, 22.551], [7.558, 0.885, 21.036], [9.303, 2.297, 20.552], [4.056, 0.885, 21.039], [5.757, 7.788, 18.34], [7.574, 1.498, 18.913], [2.305, 7.543, 20.539], [0.557, 9.937, 22.556], [9.326, 6.705, 16.848], [7.56, 9.941, 22.557], [9.307, 5.015, 20.736], [5.808, 8.794, 22.128], [5.806, 10.27, 20.747], [0.558, 6.13, 21.019], [2.203, 4.015, 16.909], [4.078, 6.723, 15.299], [4.053, 9.94, 22.562], [2.347, 1.354, 16.684], [9.312, 7.543, 20.536], [2.307, 3.548, 22.137], [5.806, 3.551, 22.132], [7.555, 2.255, 22.508], [2.421, 2.594, 18.438], [9.305, 3.549, 22.134], [9.308, 10.269, 20.74], [5.817, 6.169, 17.06], [5.75, 2.316, 18.437], [7.59, 5.255, 16.981], [4.058, 2.253, 22.512], [9.019, 4.129, 17.777], [9.106, 7.835, 18.513], [0.557, 0.884, 21.034], [9.431, 2.269, 18.421], [0.26, 8.944, 18.227], [0.557, 7.494, 22.495], [0.411, 5.017, 17.335], [0.557, 4.693, 22.552], [1.219, 9.626, 13.291], [4.38, 3.685, 15.558], [7.453, 8.851, 18.327], [5.807, 5.016, 20.731], [7.56, 7.501, 22.49], [5.802, 2.296, 20.552], [2.309, 5.013, 20.738], [2.211, 7.782, 18.387], [7.558, 6.134, 21.017], [1.938, 6.488, 16.754], [4.058, 4.697, 22.553], [7.593, 6.3, 18.872], [2.306, 8.792, 22.127], [0.701, 1.069, 18.878], [0.684, 0.007, 16.984], [0.552, 2.25, 22.509], [3.828, 6.428, 18.669], [5.206, 8.808, 16.502], [0.66, 3.573, 18.732], [5.809, 7.546, 20.538], [2.384, 9.242, 16.938], [4.203, 3.664, 18.414], [5.285, 1.368, 16.646], [9.646, 1.231, 16.785], [3.43, 2.89, 13.124], [4.06, 7.5, 22.49], [0.551, 6.414, 18.911], [3.908, 5.357, 16.792], [2.307, 10.268, 20.743], [9.652, 10.288, 13.042], [4.046, 1.106, 18.896], [4.057, 6.132, 21.017], [4.048, 10.279, 17.236], [2.496, 3.052, 15.115], [2.064, 6.751, 14.652], [3.493, 4.426, 13.249], [8.405, 8.403, 14.749], [4.914, 0.823, 13.342], [8.157, 5.543, 15.049], [4.106, 8.966, 18.794], [0.418, 8.285, 12.123], [7.301, 8.084, 13.692], [2.566, 8.539, 14.083], [4.881, 8.044, 15.154], [-0.066, 4.122, 15.438], [0.229, 9.712, 15.138], [9.348, 9.561, 14.419], [9.122, 7.099, 15.256], [5.498, 2.778, 16.001], [6.571, 3.482, 16.932]]}, "run_times": ["melt and quench of 2 cells with the learned potential PET-MAD, 64 runs (161 atoms): 1,920 to 4,810 s each on 4 vCPUs (AMD EPYC, Intel Xeon).", "r²SCAN relaxation, 128 runs (161 atoms): 111 to 1,269 s each on 16 vCPUs (AMD EPYC, Intel Xeon).", "HSE06 single point, 4 runs (161 atoms): 605 to 812 s each on 16 vCPUs (AMD EPYC, Intel Xeon)."]}